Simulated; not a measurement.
{"property": "formation energy and charge levels of a defect in a 2D semiconductor or insulator", "host": "monolayer WSe₂ (2H)", "formula": "WSe2", "defect": "an adatom of Ni", "symbol": "Ni_ad", "series": ["Adatoms on monolayer WSe₂, with what is put in changing", "Monolayers with Ni as an adatom, with the host changing", "Ni_ad in monolayer WSe₂, with the biaxial strain changing"], "method": "Plane-wave PAW DFT in our DFT code, on a free-standing monolayer that repeats only in its plane, with no symmetry and no vibrations. r²SCAN+rVV10 made 114 rough relaxations in a cell of 48 sites at one k-point, from different sites, remade bonds, random moves and net spins, and from the lowest neutral shapes among 120 relaxations in the learned potential PET-MAD and in another. r²SCAN+rVV10 relaxed the lowest few at each charge in the main cell of 108 sites at Γ, and HSE06, which has no dispersion here, relaxed the lowest few of those, and each charge's shape at the next. r²SCAN+rVV10 also tried HSE06's lowest. rev-vdW-DF2 relaxed only r²SCAN+rVV10's lowest, or failing that HSE06's. Each of these three functionals has its own lattice, which is held. Forces were brought under 0.025 eV/Å. The charges from −2 to +2 were tried. The screened hybrid is a single point on HSE06's structure. It is r²SCAN with a share of exact exchange that follows the sheet's calculated screening, from 6% at short range to 100% at long range. Spin–orbit coupling is only in the values that name it, which are single points with any moment along the normal. Each listed charge's lowest state in the main cell was tested by our DFT code's search for lower electronic states. A charged cell is corrected to a lone defect by our own form of the dielectric-slab correction (after Komsa and others, Phys. Rev. X 4, 031044), with r²SCAN+rVV10's static polarisabilities and the far atoms' potentials.", "lab_check_and_known_error": "This kind missed its lab check for levels, sites and ionisation energies, and passed it for the type of doping. The levels were measured by tunnelling in Mo and W dichalcogenides on substrates, while these sheets are free, and are themselves uncertain by 0.1 to 0.35 eV. With spin–orbit shifts added, HSE06's one-electron levels missed 21 measured depths by 0.30 eV on average (14% of the gap, against a mark of 10%), mostly by being shallower, and ordered 87% of clearly different pairs rightly. Its charge transition levels missed 12 by 0.29 eV (15%), the screened hybrid's by 0.27 (14%), and both ordered only 55% rightly. HSE06 had the measured type of doping in 24 of 26 cases, and the site, shape or spin in 10 of 14, some of them measured on thicker crystals, and two hosts' ionisation energies missed by 3% on average. Before doubtful measurements were set aside those were 25 of 29, 10 of 15 and, for three hosts, 6%. No formation energy was checked against a measurement. In r²SCAN+rVV10, and mostly in Mo and W dichalcogenides, a cell about twice as large moved formation energies and levels by 0.02 eV on average (under 1% of the mean energy or gap), though a shallow carrier's can move by 0.2. In that functional VASP repeated 49 formation energies to 0.02 eV on average (0.7% of their mean size), and 99 levels to under 0.01 eV (0.3% of the gap). In 59 cases from across this kind, a search with three times the starts found an HSE06 state that was over 0.1 eV lower (4% of a typical gap) at 10 of 195 charges, by up to 0.85 eV, though at none in a Mo or W dichalcogenide.", "definitions": "A defect counts as named while its guests stay near their sites and no other atom leaves its own by most of a bond. Other defects of the same atoms, such as swaps, weren't searched in full. Charge transition levels are thermodynamic, between the lowest shapes and spins found at each charge, and include the weakly screened energy of charging a sheet in vacuum. Of the band gaps, only the screened hybrid's and G₀W₀'s have that energy too, so a level just beyond another method's edge (a negative depth) can be inside a free sheet's gap. The screened hybrid's depths can be a few tenths of an eV too large, as its gap is mostly wider than G₀W₀'s and lacks spin–orbit coupling. A substrate or a dielectric would narrow the gap, and make donors and acceptors shallower. A carrier spreads over the cell if its mean weight on the outer half of the atoms is over 60% of that on all. A charge that is only such a carrier isn't counted, and a method that doesn't hold a charge has no value for its levels. A defect that is positive at mid-gap acts as a donor, and one that is negative as an acceptor, while a neutral one may still be a deep trap. There two charges are given where a level lies within 0.1 eV, and a neutral defect's spread carrier counts as given up. The screening length is 2π times the in-plane polarisability. One-electron levels are Kohn–Sham eigenvalues above that method's valence band, aligned by the far atoms with no charge correction. They're among the ten bands on either side of the last filled one, less those that spread over the cell. Without spin or spin–orbit coupling each holds two electrons. HSE06's solid reservoirs have r²SCAN+rVV10's cells, which are scaled to its own minimum unless they hold layers, chains or molecules. In a limit that is rich in one of the host's elements, the monolayer sets the other's, and no further compound is considered. A method in which the monolayer is unstable against its elements has no such limits. Heights count from the bent sheet, and nearest atoms are in Å from the defect's middle, with z along the normal. Moments are Hirshfeld's. A small v is a vacancy.", "notes": ["The functionals differ over magnetic metals, and HSE06 suits them least, so formation energies from metallic Ni are less sure, though the levels don't rest on that. In HSE06, r²SCAN+rVV10 and rev-vdW-DF2 that metal has 0.9, 0.7 and 0.6 μB, and a cohesion of 3.4, 4.8 and 4.9 eV an atom.", "At the charge +2, HSE06 didn't hold a further hole at the defect.", "At the charge -1 the atoms ended in HSE06 as another defect than when neutral, or didn't settle, so the levels and the stable charges leave it out.", "In HSE06 the level to the charge -2 lies well inside the conduction band, and isn't listed."], "host_values": {"lattice_constants_Å": {"HSE06": [3.287], "r²SCAN+rVV10": [3.299], "rev-vdW-DF2": [3.304]}, "bonds_in_HSE06_Å": {"W–Se": [2.52]}, "band_gap_eV": {"HSE06": 2.08, "screened hybrid": 2.58, "r²SCAN+rVV10": 1.7, "rev-vdW-DF2": 1.6, "r²SCAN+rVV10 with spin–orbit coupling": 1.41, "G₀W₀ from r²SCAN, on HSE06's structure": 2.35}, "valence_band_from_the_vacuum_eV": {"HSE06": -5.47, "screened hybrid": -5.77, "r²SCAN+rVV10": -5.34, "rev-vdW-DF2": -5.31, "r²SCAN+rVV10 with spin–orbit coupling": -5.09}, "static_screening_length_in_r²SCAN+rVV10_Å": 44.1, "formation_energy_eV_per_formula_unit": {"HSE06": -1.94, "r²SCAN+rVV10": -1.62, "rev-vdW-DF2": -1.48}}, "formation_energy_when_neutral_eV": {"from fcc Ni": {"HSE06": 2.02, "r²SCAN+rVV10": 2.25, "rev-vdW-DF2": 2.08}}, "energy_released_as_the_free_neutral_atom_joins_the_sheet_eV": {"HSE06": 1.35, "r²SCAN+rVV10": 2.6, "rev-vdW-DF2": 2.79}, "charge_with_the_Fermi_level_at_mid_gap": {"r²SCAN+rVV10": "0"}, "charges_stable_within_the_gap": {"HSE06": [1, 0], "screened hybrid": [1, 0]}, "charge_transition_levels": [{"transition": "(+1/0)", "from_the_vacuum_eV": {"HSE06": -4.82, "screened hybrid": -5.31, "r²SCAN+rVV10": -5.48, "rev-vdW-DF2": -5.59, "r²SCAN+rVV10 with spin–orbit coupling": -5.45}, "above_the_valence_band_eV": {"HSE06": 0.66, "screened hybrid": 0.46, "r²SCAN+rVV10": -0.13, "rev-vdW-DF2": -0.28, "r²SCAN+rVV10 with spin–orbit coupling": -0.36}, "below_the_conduction_band_eV": {"HSE06": 1.42, "screened hybrid": 2.12, "r²SCAN+rVV10": 1.83, "rev-vdW-DF2": 1.88, "r²SCAN+rVV10 with spin–orbit coupling": 1.77}}], "agreement_of_the_methods": "HSE06, r²SCAN+rVV10 and rev-vdW-DF2 agree on the sign of the formation energy from the elements, and span 0.23 eV, or 10% of the largest. From the vacuum, the 4 functionals' (+1/0) levels span 0.77 eV, or 37% of HSE06's gap.", "states": [{"charge": 1, "method": "HSE06", "net_spin_μB": 1, "structure": "One Ni lies 1.25 Å beyond the sheet's outer plane of atoms, in line with a site of W along the normal, with 3 Se at 2.34 (×2) and 2.36 Å and 1 W at 2.87 Å.", "largest_moments_μB": ["Ni 0.95"], "Bader_charges_e": ["Ni +0.52"], "one_electron_levels_in_the_gap_eV": {"HSE06": ["1.74: up, empty, 39% on W, 32% on Ni, 30% on Se", "1.83 (×2): down, empty, 38% on W, 33% on Ni, 29% on Se"], "r²SCAN+rVV10 with spin–orbit coupling": ["0.08: empty", "1.18: empty", "1.27: empty"]}, "charge_correction_eV": 0.82, "nearest_atoms": ["Ni 0.00 0.00 2.95", "Se -0.04 1.99 1.72", "Se 1.70 -1.03 1.72", "Se -1.75 -1.01 1.73", "W -0.02 -0.01 0.08"], "next_states_found": [{"higher_by_eV": {"HSE06": 0.82}, "net_spin_μB": 1, "structure": "One Ni lies 0.22 Å beyond the sheet's outer plane of atoms, in a hollow, with 3 Se at 2.20 Å and 3 W at 2.66 Å. The sheet bends by 0.2 Å across the cell."}]}, {"charge": 0, "method": "HSE06", "net_spin_μB": 0, "structure": "One Ni lies 0.97 Å beyond the sheet's outer plane of atoms, in line with a site of W along the normal, with 3 Se at 2.22 Å and 1 W at 2.59 Å.", "Bader_charges_e": ["Ni +0.13"], "one_electron_levels_in_the_gap_eV": {"HSE06": [], "r²SCAN+rVV10 with spin–orbit coupling": []}, "nearest_atoms": ["Ni 0.00 0.00 2.68", "Se 0.00 2.01 1.75", "Se 1.74 -1.01 1.75", "Se -1.74 -1.01 1.75", "W 0.00 0.00 0.09"], "next_states_found": [{"higher_by_eV": {"HSE06": 0.58}, "net_spin_μB": 2, "structure": "One Ni lies 1.45 Å beyond the sheet's outer plane of atoms, in line with a site of W along the normal, with 3 Se at 2.41 (×2) and 2.43 Å and 1 W at 3.08 Å."}]}], "lowest_neutral_shapes_of_the_search": [{"method": "r²SCAN+rVV10, roughly, in the small cell", "above_the_lowest_eV": 0.0, "net_spin_μB": 0, "structure": "One Ni lies 0.93 Å beyond the sheet's outer plane of atoms, in line with a site of W along the normal, with 3 Se at 2.21 Å and 1 W at 2.57 Å."}, {"method": "r²SCAN+rVV10, roughly, in the small cell", "above_the_lowest_eV": 0.46, "net_spin_μB": 0, "structure": "One Ni lies 0.16 Å beyond the sheet's outer plane of atoms, in a hollow, with 3 Se at 2.14 Å and 3 W at 2.65 Å."}, {"method": "r²SCAN+rVV10, roughly, in the small cell", "above_the_lowest_eV": 1.11, "net_spin_μB": 2, "structure": "One Ni lies 1.24 Å beyond the sheet's outer plane of atoms, in line with a site of W along the normal, with 3 Se at 2.31 (×2) and 2.33 Å and 1 W at 2.86 Å."}, {"method": "r²SCAN+rVV10, roughly, in the small cell", "above_the_lowest_eV": 1.42, "net_spin_μB": 2, "structure": "One Ni lies 1.56 Å beyond the sheet's outer plane of atoms, in a hollow, with 3 Se at 2.44 (×2) and 2.46 Å."}], "run_times": ["r²SCAN+rVV10 single point in our DFT code (48 atoms): 18 s on 4 vCPUs (AMD EPYC).", "r²SCAN+rVV10 rough relaxations of the search, up to eight in turn, in our DFT code, 21 runs (49 atoms): 152 to 7,765 s each on 4 vCPUs (AMD EPYC, Intel Xeon).", "relaxations with a learned potential, and not DFT (49 atoms): 9 s on one shared H100.", "relaxations with the learned potential PET-MAD, and not DFT (49 atoms): 63 s on 16 vCPUs (Intel Xeon).", "r²SCAN+rVV10 single point in our DFT code, 4 runs (108 to 109 atoms): 36 to 126 s each on 16 vCPUs (AMD EPYC).", "r²SCAN+rVV10 relaxation in our DFT code, 11 runs (109 atoms): 46 to 427 s each on 16 vCPUs (AMD EPYC, Intel Xeon).", "HSE06 single point in our DFT code (108 atoms): 14 s on one H200.", "HSE06 relaxation in our DFT code, 6 runs (109 atoms): 16 to 29 s each on one H200.", "HSE06 relaxation in our DFT code, 5 runs (109 atoms): 249 to 1,331 s each on 16 vCPUs (AMD EPYC, Intel Xeon).", "HSE06 relaxation in our DFT code (109 atoms): 63 s on one H100.", "HSE06 search for a lower electronic state in our DFT code, 2 runs (109 atoms): 59 to 85 s each on one H200.", "r²SCAN+rVV10 search for a lower electronic state in our DFT code, 2 runs (109 atoms): 320 to 449 s each on 16 vCPUs (AMD EPYC).", "screened hybrid single point in our DFT code (108 atoms): 24 s on one H100.", "screened hybrid single point with a search for a lower electronic state in our DFT code, 2 runs (109 atoms): 42 to 166 s each on one H200.", "rev-vdW-DF2 single point in our DFT code (108 atoms): 27 s on 16 vCPUs (AMD EPYC).", "rev-vdW-DF2 relaxation with a search for a lower electronic state in our DFT code, 3 runs (109 atoms): 56 to 525 s each on 16 vCPUs (AMD EPYC, Intel Xeon).", "r²SCAN+rVV10 spin–orbit single point in our DFT code (108 atoms): 14 s on one H100.", "r²SCAN+rVV10 spin–orbit single point with a search for a lower electronic state in our DFT code (109 atoms): 81 s on one H100.", "r²SCAN+rVV10 spin–orbit single point with a search for a lower electronic state in our DFT code (109 atoms): 21 s on one H200.", "HSE06 search for a lower electronic state in our DFT code (109 atoms): 6,042 s on 32 vCPUs (AMD EPYC 9755).", "screened hybrid single point with a search for a lower electronic state in our DFT code (109 atoms): 142 s on one H100."]}